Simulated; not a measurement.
{"formula": "LuRhGe", "space_group": "Pnma", "property": "optical response and colour of a metal", "method": {"name": "r²SCAN", "program": "dft", "known_error": "In our tests on 21 metals, its reflectance near 633 nm missed the measured one by 4 percentage points in the median, but by 19 to 28 in copper, TiN and AuAl₂, and in an earlier test by 38 in VN."}, "notes": ["The spectrum is that of independent particles, without local fields or spin–orbit coupling. The free electrons' damping isn't calculated, but taken as 0.1 eV. The transitions between bands are smeared by 0.1 eV, and their lifetimes, which would smooth peaks and dips, are left out.", "A reflectance is a flat surface's at normal incidence, and the colour is that of its mirror reflection in daylight. They and ε are means over polarisations. The film is free-standing and has that mean ε, and the sunlight is AM1.5G. The sphere is far smaller than the wavelength, and a value for a range is a mean over photon energy. The dip is the lowest clear local minimum from 390 to 750 nm, and its place is only rough.", "The lowest plasmon is taken as the first energy at which ε₁ rises through zero with an ε₂ under 2, or under 5 if that zero is sharp. The strongest peak of energy loss can lie far higher. Over 8 eV ε₁ often grazes zero, so the plasmon can be many eV wide, and another zero could have counted. Its energy hasn't been tested against measurement."], "values": {"unscreened_plasma_energy_of_free_electrons_eV": 3.01, "least_unscreened_plasma_energy_over_polarisations_eV": 2.46, "polarisation_of_plasmon_and_onset": "along b", "lowest_plasmon_eV": 16.57, "interband_onset_eV": null, "reflectance_percent": {"450 nm": 43, "550 nm": 45, "633 nm": 42, "650 nm": 43}, "permittivity_at_633_nm": {"ε1": 5.1, "ε2": 13}, "dip_in_reflectance": {"wavelength_nm": 620, "reflectance_percent": 42}, "interband_ε2": {"0.5 eV": 38, "0.75 eV": 35, "1 eV": 26, "1.25 eV": 25, "1.5 eV": 20, "2 eV": 13, "3 eV": 13, "5 eV": 7.9}, "colour_CIELAB": {"L*": 73, "a*": -3, "b*": 1, "C*": 3}, "sunlight_absorbed_by_an_opaque_piece_percent": 50, "daylight_through_a_10_nm_film_percent": 29, "width_of_hyperbolic_range_eV": 0.0, "absorption_of_a_small_sphere_in_water_um2_per_um3": {"400 to 700 nm": 15, "700 to 1350 nm": 6.2}, "mean_interband_ε2_from_800_to_2500_nm": 29}, "structure": {"cell": {"a": 6.747, "b": 4.219, "c": 7.498}, "sites": [["Lu", "4c", 0.0071, 0.25, 0.1951], ["Rh", "4c", 0.1557, 0.25, 0.565], ["Ge", "4c", 0.2847, 0.25, 0.8911]], "relaxed_in": "r²SCAN", "starting_structure": "a measured one from the Crystallography Open Database"}, "ground_state": {"method": "r²SCAN", "program": "dft", "energy_above_hull_meV_per_atom": 0, "magnetic_order": "none"}, "notes_on_the_results": {"notes": ["The free electrons' plasma energy is 3.01 eV (2.5 along a, 3.5 along b and 3.0 along c). The plasmon is given for light polarised along b, where the crystal conducts best. That polarisation's ε₁ first rises through zero at 0.65 eV, but with an ε₂ of 27 that is too damped to count as a plasmon. The lowest zero that is sharp, or has little loss, is the plasmon at 16.57 eV.", "Up to 8 eV, the mean ε₂ of the transitions between bands has a local peak of 40 at 0.6 eV. For light polarised along b, the ε₂ of the transitions between bands is already over 1 at 0.3 eV, the lowest energy that is looked at, so no onset is given. A clear window, in which it stays under 1 just above the plasmon, is looked for only where the plasmon lies under 5 eV.", "The absorption of a small sphere of it in water has no strong, clear peak between 0.5 and 5 eV, but rises to 51 μm² per μm³ by 5 eV. The sphere's plasmon needs ε₁ near −3.5 and a small ε₂.", "From 0.32 eV to 1.03 eV, ε₁ is negative for one polarisation and positive for another, and that is the widest of several such stretches. But to count as hyperbolic it has to be larger in size than ε₂ in both, and no such range is 0.05 eV wide. Within that stretch it comes nearest at 0.47 eV, where ε is 21 + 43i along a, −18 + 30i along b and 10 + 62i along c."]}, "run_times": {"this_property": ["r²SCAN single point with independent-particle optics (12 atoms, 280 k-points, 140-point k-mesh for the optics, 217 bands, k·p interpolation between the k-points): 2.9 min on 4 vCPUs (AMD EPYC)."]}}